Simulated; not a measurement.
{"material": "amorphous SiO₂/largely crystalline HfO₂ with an oxide layer of 75% Ga and 25% Nb", "family": "dipole layers between amorphous silica and largely crystalline hafnia", "design": {"dopant": "Nb", "codopant": "Ga", "share": 75}, "added_cations_1e14_per_cm2": {"Ga": 5.44, "Nb": 1.81}, "method": "Learned potentials made this structure. NEP89 quenched the two films, and PET-MAD relaxed them, and then, with every mass set to 25 u, melted the middle of the stack at 5000 K, held it at 3200 K for 4.5 ps, cooled it to 1400 K in 9 ps and then to 100 K, and relaxed it. r²SCAN at 500 eV (PAW, Γ point, dipole correction) then relaxed it for up to 12 steps, towards 0.12 eV/Å. Atoms tagged 0 stayed where the potentials put them, and those tagged 2 moved as one body. The undoped stacks' and crystalline oxides' values were calculated beforehand in the DFT code, with the same PAW files. A threshold shift is the vacuum step of a blank, which is the same stack with a layer of HfO₂, less this stack's.", "check_against_measurements": "This method missed its check: for six elements, differences between mean shifts were 0.32 V off, where 0.25 was allowed and predicting no change gives 0.44. That supports a large change's direction, and not its size. The other quantities are unchecked. No measured shift was compared for Ga. No measured shift was compared for Nb.", "limits": "There is no silicon channel, gate metal or fixed charge, and the layer was put at the interface by hand. The potentials have no explicit long-range electrostatics. PET-MAD's energies favour large dipoles more than r²SCAN's do, so it probably exaggerates differences between layers. The slab's free faces can set its gap. The melt's height is fixed by an assumed volume for each oxide, which the added thickness mostly repeats.", "note": "This is one small glass. Its step scatters from glass to glass by 0.6 to 1.2 V, depending on the layer, so only the mean of many is a prediction. A state's shares are as the DFT code divides it among the atoms, and another division would give other shares.", "zero_of_the_shifts": "The blank only adds HfO₂ to HfO₂, which should shift nothing, yet its vacuum step lies 0.26 ± 0.05 V from that of the stack with no layer, for an unknown cause. So the zero of these shifts is unsure by about that much, and those from the blank were mostly more negative than the measured ones.", "threshold_shift_of_all_cells_V": {"mean": 0.107, "standard_error": 0.062, "cells": 126, "mean_from_the_stack_with_no_layer": 0.369}, "r2SCAN": {"vacuum_step_hafnia_less_silica_eV": -0.951, "slab_gap_eV": 3.807, "highest_filled_state_shares": {"O": 0.95, "Si": 0.0, "Hf": 0.04, "Ga": 0.01, "Nb": 0.0}, "lowest_empty_state_shares": {"O": 0.35, "Si": 0.02, "Hf": 0.01, "Ga": 0.03, "Nb": 0.6}, "threshold_shift_V": -0.638, "largest_force_left_eV_per_angstrom": 0.09, "dopants": {"Ga": {"effective_coordination_number": 3.86, "oxygen_bond_angstrom": 1.853, "share_of_its_oxygens_on_Si": 0.5, "share_of_its_oxygens_on_Hf": 0.45}, "Nb": {"effective_coordination_number": 4.21, "oxygen_bond_angstrom": 1.881, "share_of_its_oxygens_on_Si": 0.22, "share_of_its_oxygens_on_Hf": 0.44}}, "Si_O_Si_bridges": 40, "oxygens_on_one_Si": 16, "O_O_bonds": 0}, "structure_from_the_learned_potentials": {"cell_angstrom": [10.5, 10.5, 29.0], "elements": "O Si O O Si O O O O O O O Si Si O O Si Si O O Si O O O O O O Si Si O Si Si O Si Si Si O Si O O O Si Si O O O O O Si Si O O Si Si O O O O O O Si O O O O Si O O O O Si O O O O Hf O O Hf O O O O O O O Hf O O O O O O Hf O O O O Hf O O O Hf Hf O O Hf Hf O O O O O O O O Hf O Hf O Hf Hf O Hf O Hf O Hf O Hf Hf O Hf O O Hf O Hf Hf O O Hf O Hf O O Ga O O O Ga O O O O O Ga Ga Nb O O Nb O O Ga Ga", "tags": "1110101000100111000001001001111110110001010111110001001000010100101100101222221122111122212121221122121111222111111212221222212121112121222112111111111111111111111111", "positions_angstrom": [[2.362, 5.42, 9.981], [9.876, 9.929, 13.7], [9.081, 2.636, 12.135], [10.174, 3.996, 5.338], [4.842, 0.322, 11.311], [6.128, 1.006, 5.816], [5.554, 1.314, 10.257], [4.032, 7.667, 8.44], [0.287, 7.834, 7.654], [8.171, 8.088, 8.004], [3.084, 6.114, 12.374], [9.475, 1.37, 5.729], [5.433, 10.312, 6.71], [3.423, 4.229, 9.655], [9.886, 8.703, 9.979], [5.831, 10.418, 12.524], [9.619, 8.668, 8.404], [2.504, 10.096, 6.972], [2.319, 4.42, 5.717], [2.261, 8.677, 6.17], [0.765, 8.012, 6.11], [6.801, 6.581, 10.076], [1.303, 0.606, 6.599], [10.314, 9.224, 5.499], [1.444, 6.384, 14.401], [5.412, 8.695, 6.393], [7.575, 3.194, 5.64], [2.044, 6.436, 11.148], [3.002, 5.833, 13.966], [4.856, 4.683, 10.296], [6.525, 9.463, 16.579], [8.632, 2.955, 10.629], [9.874, 3.808, 9.912], [4.936, 7.294, 7.135], [6.317, 5.176, 10.802], [2.248, 1.839, 11.363], [6.409, 2.52, 7.942], [6.594, 1.3, 9.004], [6.242, 6.45, 7.582], [2.857, 2.803, 10.161], [8.523, 5.543, 8.562], [6.819, 9.761, 13.6], [10.264, 0.127, 6.383], [8.04, 1.637, 9.758], [8.352, 10.042, 13.162], [10.399, 3.619, 15.001], [6.289, 5.514, 12.418], [3.374, 1.837, 18.146], [9.132, 2.937, 6.047], [0.816, 5.0, 5.97], [6.099, 10.469, 8.193], [2.255, 8.027, 10.507], [6.217, 2.586, 6.317], [9.75, 4.507, 8.436], [0.546, 6.385, 11.658], [9.269, 3.171, 7.651], [0.504, 5.069, 7.568], [4.152, 6.164, 6.259], [0.719, 6.55, 5.406], [4.403, 9.466, 10.477], [3.755, 4.588, 6.489], [1.554, 2.821, 12.427], [2.544, 9.824, 8.564], [3.454, 4.271, 8.053], [9.936, 9.021, 15.063], [7.463, 6.754, 8.575], [7.355, 3.978, 10.629], [10.226, 2.421, 18.186], [3.888, 0.28, 6.569], [4.923, 3.544, 5.991], [3.383, 8.749, 9.466], [9.679, 10.195, 7.846], [1.271, 7.267, 19.537], [2.611, 2.505, 21.642], [10.385, 2.497, 21.836], [4.015, 7.746, 22.132], [2.643, 0.748, 23.593], [7.895, 0.749, 23.593], [1.165, 5.052, 16.093], [1.321, 4.646, 19.414], [10.379, 5.993, 21.841], [7.889, 4.248, 23.607], [7.948, 9.597, 17.403], [3.877, 4.235, 19.967], [3.428, 9.009, 15.947], [1.318, 0.859, 19.853], [9.262, 4.244, 22.132], [2.639, 4.245, 23.602], [0.204, 0.742, 23.651], [6.532, 4.08, 19.599], [2.602, 5.991, 21.645], [2.951, 4.404, 14.764], [7.852, 5.991, 21.646], [2.934, 5.998, 19.336], [7.862, 2.507, 21.646], [10.385, 9.492, 21.833], [3.919, 7.752, 20.116], [5.148, 3.656, 17.225], [1.352, 2.496, 23.224], [7.892, 7.744, 23.597], [9.117, 7.608, 20.035], [5.45, 7.751, 23.662], [1.423, 9.429, 19.741], [9.973, 10.18, 16.664], [9.229, 4.341, 20.042], [4.435, 0.772, 20.13], [4.015, 4.248, 22.131], [6.604, 2.499, 23.229], [5.131, 9.496, 21.84], [6.575, 10.222, 15.139], [6.664, 1.519, 18.981], [1.978, 3.498, 17.011], [4.904, 6.334, 18.333], [8.883, 6.476, 13.705], [3.792, 1.499, 15.545], [0.2, 7.745, 23.657], [1.576, 2.621, 18.956], [5.455, 0.748, 23.654], [9.267, 7.742, 22.129], [5.448, 4.248, 23.661], [4.245, 7.286, 16.499], [4.021, 0.75, 22.128], [2.64, 7.744, 23.599], [6.599, 5.997, 23.232], [5.136, 2.5, 21.839], [5.049, 2.629, 19.186], [5.128, 5.999, 21.846], [8.351, 9.392, 19.45], [2.609, 9.495, 21.644], [10.177, 5.939, 19.214], [6.509, 6.156, 19.622], [2.605, 6.198, 17.188], [1.351, 9.492, 23.224], [5.304, 10.062, 17.518], [7.861, 9.495, 21.645], [8.281, 2.616, 19.35], [0.197, 4.243, 23.658], [9.272, 0.744, 22.127], [6.602, 9.496, 23.226], [2.981, 9.513, 18.517], [6.545, 8.38, 19.542], [1.348, 5.992, 23.228], [9.041, 1.159, 15.938], [4.832, 9.474, 19.462], [0.173, 0.785, 13.775], [6.158, 7.914, 16.325], [0.056, 7.053, 13.257], [6.778, 5.285, 15.355], [0.213, 8.881, 12.685], [1.27, 0.633, 10.825], [6.789, 4.652, 17.1], [10.267, 5.682, 17.26], [3.563, 1.05, 11.952], [7.663, 6.003, 18.132], [4.252, 6.588, 14.652], [6.577, 8.146, 13.561], [9.517, 2.808, 16.444], [10.488, 2.548, 13.317], [3.21, 0.209, 16.746], [10.259, 9.407, 18.541], [8.949, 0.734, 20.041], [7.049, 6.37, 13.9], [8.048, 3.377, 17.369], [1.379, 0.371, 16.682], [3.658, 3.216, 16.192], [0.694, 9.451, 10.938]]}, "structure_after_r2SCAN": {"cell_angstrom": [10.5, 10.5, 29.0], "elements": "O Si O O Si O O O O O O O Si Si O O Si Si O O Si O O O O O O Si Si O Si Si O Si Si Si O Si O O O Si Si O O O O O Si Si O O Si Si O O O O O O Si O O O O Si O O O O Si O O O O Hf O O Hf O O O O O O O Hf O O O O O O Hf O O O O Hf O O O Hf Hf O O Hf Hf O O O O O O O O Hf O Hf O Hf Hf O Hf O Hf O Hf O Hf Hf O Hf O O Hf O Hf Hf O O Hf O Hf O O Ga O O O Ga O O O O O Ga Ga Nb O O Nb O O Ga Ga", "tags": "1110101000100111000001001001111110110001010111110001001000010100101100101222221122111122212121221122121111222111111212221222212121112121222112111111111111111111111111", "positions_angstrom": [[2.284, 5.486, 9.887], [9.75, 10.032, 13.573], [8.963, 2.704, 12.131], [10.174, 3.996, 5.338], [4.733, 0.411, 11.216], [6.128, 1.006, 5.816], [5.447, 1.391, 10.157], [4.032, 7.667, 8.44], [0.287, 7.834, 7.654], [8.171, 8.088, 8.004], [2.968, 6.203, 12.268], [9.475, 1.37, 5.729], [5.433, 10.312, 6.71], [3.36, 4.292, 9.642], [9.864, 8.716, 9.975], [5.75, 10.597, 12.408], [9.619, 8.668, 8.404], [2.504, 10.096, 6.972], [2.319, 4.42, 5.717], [2.261, 8.677, 6.17], [0.765, 8.012, 6.11], [6.786, 6.599, 10.063], [1.303, 0.606, 6.599], [10.314, 9.224, 5.499], [1.279, 6.573, 14.244], [5.412, 8.695, 6.393], [7.575, 3.194, 5.64], [1.932, 6.498, 11.046], [2.827, 5.984, 13.856], [4.781, 4.751, 10.288], [6.232, 9.716, 16.399], [8.565, 2.986, 10.614], [9.834, 3.812, 9.915], [4.936, 7.294, 7.135], [6.259, 5.201, 10.769], [2.129, 1.922, 11.314], [6.409, 2.52, 7.942], [6.594, 1.3, 9.004], [6.242, 6.45, 7.582], [2.768, 2.886, 10.143], [8.523, 5.543, 8.562], [6.717, 9.901, 13.458], [10.264, 0.127, 6.383], [8.011, 1.624, 9.782], [8.245, 10.156, 12.99], [10.207, 3.804, 14.86], [6.207, 5.552, 12.37], [3.089, 2.074, 17.894], [9.132, 2.937, 6.047], [0.816, 5.0, 5.97], [6.099, 10.469, 8.193], [2.195, 8.084, 10.458], [6.217, 2.586, 6.317], [9.75, 4.507, 8.436], [0.422, 6.439, 11.517], [9.269, 3.171, 7.651], [0.504, 5.069, 7.568], [4.152, 6.164, 6.259], [0.719, 6.55, 5.406], [4.376, 9.492, 10.456], [3.755, 4.588, 6.489], [1.441, 2.892, 12.384], [2.544, 9.824, 8.564], [3.454, 4.271, 8.053], [9.693, 9.162, 14.953], [7.463, 6.754, 8.575], [7.271, 3.987, 10.557], [9.938, 2.724, 18.036], [3.888, 0.28, 6.569], [4.923, 3.544, 5.991], [3.373, 8.751, 9.455], [9.679, 10.195, 7.846], [0.874, 7.538, 19.283], [2.187, 2.794, 21.423], [9.961, 2.785, 21.617], [3.591, 8.035, 21.913], [2.219, 1.037, 23.374], [7.471, 1.037, 23.374], [0.897, 5.295, 15.926], [0.922, 4.946, 19.199], [9.955, 6.282, 21.622], [7.465, 4.536, 23.388], [7.634, 9.884, 17.235], [3.43, 4.447, 19.731], [3.134, 9.249, 15.676], [1.013, 1.115, 19.616], [8.838, 4.532, 21.913], [2.215, 4.534, 23.383], [-0.22, 1.03, 23.432], [6.164, 4.39, 19.345], [2.179, 6.28, 21.426], [2.732, 4.569, 14.629], [7.428, 6.28, 21.427], [2.555, 6.274, 19.131], [7.438, 2.796, 21.427], [9.962, 9.78, 21.614], [3.482, 8.072, 19.895], [4.845, 3.903, 17.043], [0.929, 2.785, 23.005], [7.468, 8.033, 23.378], [8.692, 7.86, 19.817], [5.027, 8.04, 23.443], [1.116, 9.684, 19.498], [9.671, 10.41, 16.482], [8.823, 4.639, 19.835], [4.066, 1.046, 19.92], [3.591, 4.536, 21.912], [6.18, 2.788, 23.01], [4.708, 9.785, 21.621], [6.408, 10.431, 14.956], [6.325, 1.791, 18.784], [1.711, 3.771, 16.877], [4.594, 6.605, 18.195], [8.762, 6.607, 13.584], [3.496, 1.728, 15.305], [-0.223, 8.033, 23.438], [1.318, 2.907, 18.807], [5.031, 1.036, 23.435], [8.843, 8.031, 21.91], [5.024, 4.536, 23.442], [3.961, 7.558, 16.351], [3.597, 1.038, 21.909], [2.216, 8.033, 23.38], [6.175, 6.285, 23.013], [4.712, 2.789, 21.62], [4.713, 2.894, 18.978], [4.704, 6.288, 21.626], [8.005, 9.681, 19.254], [2.186, 9.784, 21.424], [9.783, 6.207, 18.954], [6.254, 6.475, 19.428], [2.298, 6.483, 17.008], [0.928, 9.78, 23.005], [4.982, 10.334, 17.286], [7.438, 9.783, 21.426], [7.953, 2.884, 19.141], [-0.226, 4.532, 23.439], [8.848, 1.032, 21.908], [6.178, 9.785, 23.007], [2.661, 9.764, 18.248], [6.179, 8.678, 19.322], [0.924, 6.28, 23.009], [8.796, 1.412, 15.742], [4.472, 9.76, 19.24], [0.07, 0.869, 13.696], [5.871, 8.166, 16.187], [-0.092, 7.162, 13.078], [6.565, 5.53, 15.255], [0.127, 8.986, 12.598], [1.133, 0.748, 10.734], [6.474, 4.889, 16.991], [9.95, 5.939, 17.005], [3.43, 1.084, 11.86], [7.41, 6.275, 17.946], [4.037, 6.774, 14.557], [6.444, 8.292, 13.431], [9.246, 3.054, 16.291], [10.376, 2.647, 13.288], [2.899, 0.43, 16.48], [9.914, 9.678, 18.376], [8.607, 1.021, 19.833], [6.934, 6.521, 13.788], [7.744, 3.61, 17.175], [1.066, 0.597, 16.492], [3.369, 3.409, 16.036], [0.661, 9.548, 10.869]]}, "run_times": ["melt and quench of 2 cells with the learned potential PET-MAD, 64 runs (166 atoms): 2,062 to 4,913 s each on 4 vCPUs (AMD EPYC, Intel Xeon).", "r²SCAN relaxation, 128 runs (166 atoms): 105 to 1,262 s each on 16 vCPUs (AMD EPYC, Intel Xeon).", "HSE06 single point, 4 runs (166 atoms): 441 to 734 s each on 16 vCPUs (AMD EPYC)."]}